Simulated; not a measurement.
{"formula": "Ag4Al3", "space_group": "P-1", "property": "Bader charges", "method": {"name": "r²SCAN, with Bader's analysis of the density", "program": "our DFT code", "known_error": "In our tests on over 100 crystals, our DFT code's and VASP's mean charges of an element differed by 0.01 e in the median, and by about 0.3 e at most, in perchlorates, where our DFT code's match a calculation with all the electrons."}, "notes": ["Sites are numbered by element in the order of the structure's list, and are given only where an element's atoms differ by 0.05 e or more.", "A Bader charge is not an oxidation state: in a salt it's usually smaller, and in an alloy it also counts how the atoms share the space.", "Our own script averages the atoms' charges, and gives any maximum of the density on a bond between two like atoms of a non-metal or metalloid to those atoms.", "Electrons between the atoms, as in an electride, count as an atom's unless the density has a maximum there."], "structure": {"cell": {"a": 4.836, "b": 4.976, "c": 5.028, "alpha": 102.09, "beta": 99.15, "gamma": 98.98}, "sites": [["Ag", "2i", 0.2792, 0.5574, 0.1505], ["Ag", "2i", 0.4134, 0.8599, 0.7139], ["Al", "1a", 0, 0, 0], ["Al", "2i", 0.1491, 0.2829, 0.5763]], "relaxed_in": "r²SCAN", "starting_structure": "a calculated one from the Alexandria database"}, "values": {"mean_charges_e": {"Ag": -0.63, "Al": 0.84}, "charges_of_unlike_sites_e": {"Ag1": -0.59, "Ag2": -0.67}, "mean_basin_volumes_Å3": {"Ag": 19.4, "Al": 12.4}}, "ground_state": {"method": "r²SCAN", "program": "our DFT code", "energy_above_hull_meV_per_atom": 29, "magnetic_order": "none"}, "notes_on_the_results": {"notes": ["The remaining notes are on the crystal's structure and ground state.", "Another structure of this formula, one from Alexandria in space group Immm, lies 17 meV per atom below the crystal."]}, "run_times": {"this_property": ["Our DFT code, r²SCAN single point with Bader charges (7 atoms, 840 k-points): 21 s on 16 vCPUs (Intel Xeon)."]}}